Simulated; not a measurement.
{"formula": "CaGeI4", "space_group": "C2/m", "property": "band gap", "method": {"name": "HSE06, without phonons or spin–orbit coupling, but for the values that name the coupling", "program": "dft", "known_error": "In our tests on 31 oxides and halides of Zn, Cd, Ga, In, Ge, Sn or Sb, HSE06's gap was nearly always narrower than the measured one, by 0.55 eV on average."}, "notes": ["HSE06's band edges were sought on its k-mesh, at points where the ground state's bands lie at or near their edges, and where its own levels pointed to a narrower gap. So a place that symmetry doesn't fix is usually taken from those bands, and is only rough.", "The change that spin–orbit coupling makes to the gap is from HSE06 made self-consistent with it.", "Coordinates of k are in the reciprocal axes of the conventional cell."], "structure": {"cell": {"a": 15.757, "b": 4.338, "c": 7.576, "beta": 118.54}, "sites": [["Ca", "2a", 0, 0, 0], ["Ge", "2d", 0, 0.5, 0.5], ["I", "4i", 0.1258, 0, 0.7831], ["I", "4i", 0.3728, 0, 0.6962]], "relaxed_in": "r²SCAN+rVV10", "starting_structure": "a calculated one, made by putting other elements into a structure from the Materials Project or the Crystallography Open Database and relaxing it with the learned potential PET-OMat"}, "values": {"band_gap_eV": 3.03, "gap_type": "indirect", "valence_top_at": "near k = (0.02, 0.28, 0)", "conduction_bottom_at": "zone-boundary point k = (1, 0, 0)", "least_direct_gap_eV": 3.15, "least_direct_gap_at": "zone-boundary point k = (0, 0, 0.5)", "band_gap_with_spin_orbit_eV": 2.9, "least_direct_gap_with_spin_orbit_eV": 3.0}, "ground_state": {"method": "r²SCAN+rVV10", "program": "dft", "energy_above_hull_meV_per_atom": 7, "band_gap_eV": 2.59, "band_gap_with_spin_orbit_eV": 2.47, "magnetic_order": "none"}, "run_times": {"this_property": ["HSE06 single point with band energies, 2 runs (6 atoms): 8 s (16 k-points, bands at 2 k-points) and 28 s (48 k-points, bands at 5 k-points) on 16 vCPUs.", "HSE06+SOC single point with band energies (6 atoms, 16 k-points, bands at 2 k-points): 46 s on 16 vCPUs (AMD EPYC).", "Together these used 22 vCPU-minutes."]}}